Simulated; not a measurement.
{"formula": "Ca4GeS5", "space_group": "I4", "property": "Pockels effect", "method": {"name": "r²SCAN perturbation theory for χ⁽²⁾, the Raman tensors, the Born charges and the vibrations at Γ, in a clamped cell at 0 K and at low optical frequency", "program": "The DFT code, with our own scripts for combining those by Veithen, Gonze and Ghosez's formula", "known_error": "In our tests on ten bulk crystals with gaps over 1.5 eV in r²SCAN, a main entry was typically 16% from the measured one and 0.6 to 1.3 times it, but three or four times off against films of AlN and GaN, and other entries were rougher."}, "notes": ["r is in Voigt's notation, with x, y and z along a, b and c. Symmetry gives the entries that aren't listed, and all change sign in the inverted crystal.", "Each largest value is over all polarisations of the light and directions of the field. The field's sense, which isn't given, is the one that makes r positive, and its parts' signs follow that.", "A field E changes the refractive index n by −n³rE/2.", "The remaining notes are on the crystal's structure and ground state.", "The gap in r²SCAN is typically 20 to 30% too narrow, by our tests."], "values": {"largest_r_pm_per_V": 9.75, "largest_n3r_pm_per_V": 131, "largest_n3r_over_the_permittivity_along_the_field_pm_per_V": 9.26, "of_the_largest_r": {"light_polarised": "at θ = 35° from z, at any φ", "field": "at θ = 51° from z and at the light's φ plus 10°", "electrons_part_pm_per_V": 1.66, "ions_part_pm_per_V": 8.09, "clamped_permittivity_along_the_field": 39.2, "vibrations_that_give_most": [{"frequency_cm-1": 48, "part_pm_per_V": 5.35, "kinetic_energy": "67% on Ge and 26% on S"}, {"frequency_cm-1": 241, "part_pm_per_V": 1.14, "kinetic_energy": "74% on S and 18% on Ca"}, {"frequency_cm-1": 257, "part_pm_per_V": 1.12, "kinetic_energy": "71% on S, 15% on Ge and 14% on Ca"}]}, "of_the_largest_n3r_over_the_permittivity": {"light_polarised": "along c", "field": "along c", "refractive_index": 2.373, "r_pm_per_V": 8.5, "electrons_part_pm_per_V": 2.56, "ions_part_pm_per_V": 5.94, "clamped_permittivity_along_the_field": 12.3, "vibrations_that_give_most": [{"frequency_cm-1": 257, "part_pm_per_V": 2.66, "kinetic_energy": "71% on S, 15% on Ge and 14% on Ca"}, {"frequency_cm-1": 241, "part_pm_per_V": 2.61, "kinetic_energy": "74% on S and 18% on Ca"}]}, "r_pm_per_V": {"r33": -8.5, "r51": -7.99, "r41": 1.35, "r13": -1.19}, "electrons_parts_pm_per_V": {"r33": -2.56, "r51": -0.64, "r41": 0.0, "r13": -0.63}, "ions_parts_pm_per_V": {"r33": -5.94, "r51": -7.35, "r41": 1.35, "r13": -0.56}, "refractive_indices_for_light_polarised": {"across c": 2.386, "along c": 2.373}}, "structure": {"cell": {"a": 8.962, "c": 5.683}, "sites": [["Ca", "8c", 0.1016, 0.3004, 0], ["Ge", "2a", 0, 0, 0.4717], ["S", "2a", 0, 0, 0.0505], ["S", "8c", 0.0996, 0.2984, 0.4984]], "relaxed_in": "r²SCAN", "starting_structure": "a calculated one from the Alexandria database"}, "ground_state": {"method": "r²SCAN", "program": "dft", "energy_above_hull_meV_per_atom": 54, "magnetic_order": "none"}, "notes_on_the_results": {"notes": ["The electrons' response keeps r²SCAN's own gap, which is about 2.5 eV on its k-mesh, though a mesh can miss the band edges. The cell is clamped, as above its acoustic resonances, so the part that a piezoelectric strain adds is left out.", "The product n³r is largest for about the same light and field as r."]}, "run_times": {"this_property": ["r²SCAN DFPT Raman tensors and χ⁽²⁾ with their ground state (10 atoms, 4×4×4 k-mesh, 7×7×7 k-mesh for the density and further k-points of its own for the field's response): 4.6 min on 16 vCPUs (Intel Xeon).", "r²SCAN DFPT Γ-point phonons, permittivity and Born charges with their ground state (10 atoms, 81 k-points, 324-point k-mesh for the density and further k-points of its own for the field's response): 57 s on 16 vCPUs (Intel Xeon).", "r²SCAN DFPT Γ-point phonons with their ground state (10 atoms, 256 k-points): 59 s on 16 vCPUs (AMD EPYC).", "Together these used 1.7 vCPU-hours."]}}